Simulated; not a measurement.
{"formula": "Al(OH)3", "space_group": "P2_1/c", "property": "spin–orbit splittings at the band edges", "method": {"name": "r²SCAN with spin–orbit coupling", "program": "dft", "known_error": "In our tests on 11 semiconductors with no atom heavier than tellurium, r²SCAN's split-off energies were typically 5% under the measured ones (in Carrier and Wei, arXiv:cond-mat/0403409), while its gaps are usually too narrow, and its spin splittings have had only one test against measurement (Sakano et al., arXiv:1205.3005)."}, "notes": ["The bands, and so the gap, were made self-consistent with spin–orbit coupling, with no atom moved.", "The crystal has an inversion, which with time reversal keeps every level twofold, so no band's spins are split.", "Coordinates of k are in the reciprocal axes of the conventional cell.", "The remaining notes are on the crystal's structure and ground state.", "A real form can lie above another if it is made at high pressure or temperature. DFT can also misrank two forms, as r²SCAN puts rutile above anatase, and hcp Co above bcc.", "The gap in r²SCAN+rVV10 is typically 20 to 30% too narrow, by our tests."], "structure": {"cell": {"a": 8.594, "b": 5.033, "c": 12.424, "beta": 129.73}, "sites": [["Al", "4e", 0.163, 0.0254, 0.4978], ["Al", "4e", 0.33, 0.5327, 0.4979], ["O", "4e", 0.0929, 0.7177, 0.393], ["O", "4e", 0.1061, 0.6361, 0.1061], ["O", "4e", 0.21, 0.2188, 0.3873], ["O", "4e", 0.2734, 0.152, 0.1047], ["O", "4e", 0.4117, 0.6329, 0.3916], ["O", "4e", 0.4275, 0.6439, 0.1038], ["H", "4e", -0.0036, 0.7209, 0.2908], ["H", "4e", 0.1759, 0.0531, 0.1043], ["H", "4e", 0.2038, 0.611, 0.2072], ["H", "4e", 0.2993, 0.1403, 0.3742], ["H", "4e", 0.4365, 0.6817, 0.8853], ["H", "4e", 0.4857, 0.1593, 0.2941]], "relaxed_in": "r²SCAN+rVV10", "starting_structure": "a measured one from the Crystallography Open Database"}, "values": {"r²SCAN_gap_without_the_coupling_eV": 5.95, "r²SCAN_gap_with_the_coupling_eV": 5.95, "valence_top_at": "zone-boundary point k = (0.5, 0.5, −0.5)", "conduction_bottom_at": "Γ", "valence_spin_splitting_meV": 0, "valence_spin_splitting_coefficient_α_eV_Å": 0, "conduction_spin_splitting_meV": 0, "conduction_spin_splitting_coefficient_α_eV_Å": 0}, "ground_state": {"method": "r²SCAN+rVV10", "program": "dft", "energy_above_hull_meV_per_atom": 12, "magnetic_order": "none"}, "notes_on_the_results": {"notes": ["Without the coupling, neither edge is a threefold level that lies clear of the other bands, so no split-off energy is given.", "The remaining notes are on the crystal's structure and ground state.", "The crystal lies 12 meV per atom above another structure of this formula, one from the Materials Project in space group P2_12_12_1."]}, "run_times": {"this_property": ["r²SCAN single point, 2 runs (56 atoms): 6 s (24 k-points) and 11 s (90 k-points) on 16 vCPUs (AMD EPYC).", "r²SCAN single point with band energies, 2 runs (56 atoms, 24 k-points): 8 s (bands at 11 k-points) and 16 s (bands at 69 k-points) on 16 vCPUs (AMD EPYC).", "r²SCAN+SOC single point with band energies (56 atoms, 24 k-points, with a search for the band edges over many further k-points): 20 s on 16 vCPUs (AMD EPYC).", "Together these used 16 vCPU-minutes."]}}